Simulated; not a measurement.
{"formula": "Ba3PdAl10O20", "space_group": "C2/m", "property": "large polarons", "method": {"name": "r²SCAN, by Fröhlich's model and Feynman's solution of it, from the band masses, the Born charges and the vibrations at Γ", "program": "dft", "known_error": "In our tests on six simple semiconductors and halides, the electrons' coupling lay within 20% of the value that follows from measurements in five (listed by Devreese, arXiv:cond-mat/0004497) and was half of it in CuCl (whose measured phonon we took from memory), and holes, edges of d or f bands and compounds of Pb, Bi or Po weren't tested."}, "notes": ["Masses are in electron masses, at the polar phonons' energy from each band edge, and α is the Fröhlich coupling. The model leaves out short-range forces, which can trap a carrier whatever its α.", "Here k is in the reciprocal vectors of the cell that is given.", "The remaining notes are on the crystal's structure and ground state.", "In our tests on compounds of Rh, Ir, Pd, Pt or Au with oxygen or a halogen, the gap in r²SCAN was typically 30 to 50% narrower than HSE06's, which may itself be too wide."], "caution": "Some of these results are doubtful; see the notes after them.", "structure": {"cell": {"a": 15.597, "b": 11.328, "c": 5.031, "beta": 107.85}, "sites": [["Ba", "2a", 0, 0, 0], ["Ba", "4i", 0.2773, 0, 0.2553], ["Pd", "2b", 0, 0.5, 0], ["Al", "4h", 0, 0.3651, 0.5], ["Al", "8j", 0.1357, 0.287, 0.1647], ["Al", "8j", 0.147, 0.14, 0.6605], ["O", "4i", 0.1066, 0, 0.5331], ["O", "4i", 0.436, 0, 0.5967], ["O", "8j", 0.0702, 0.3753, 0.8817], ["O", "8j", 0.0855, 0.2553, 0.4344], ["O", "8j", 0.138, 0.1518, 0.999], ["O", "8j", 0.2387, 0.3563, 0.3085]], "relaxed_in": "r²SCAN", "starting_structure": "a guess, made by putting other elements into another crystal's structure, and relaxing or resizing it with learned potentials"}, "values": {"electron_frohlich_coupling": 19.3, "electron_polaron_binding_meV": null, "electron_polaron_mass_m_e": null, "hole_frohlich_coupling": 8.77, "hole_polaron_binding_meV": null, "hole_polaron_mass_m_e": null, "mean_longitudinal_polar_phonon_meV": 54}, "ground_state": {"method": "r²SCAN", "program": "dft", "energy_above_hull_meV_per_atom": 0, "magnetic_order": "none"}, "notes_on_the_results": {"notes": ["ε∞ is 3.29 and ε₀ is 9.99, and 1/ε∞ − 1/ε₀, as a mean over directions, is 0.203. The longitudinal polar modes that screen most lie between 14 and 118 meV. One mean stands for them only roughly.", "Electrons, at the zone-boundary point k = (1, 0, −0.5): the conductivity mass is 26, and α uses ⟨√m⟩² = 31. Summed over the polar modes, α is 19.31, and with a mean phonon of 54 meV the length √(ħ/2mω) is 1.5 Å. The polaron is bound by 2270 meV, and its mass is 77000. The polaron's binding and mass count as no value, since so strongly coupled a carrier may well trap itself and hop, which a large polaron's model doesn't describe.", "Holes, at the zone-boundary point k = (0, 0, 0.5): the conductivity mass is 3.5, and α uses ⟨√m⟩² = 6.4. Summed over the polar modes, α is 8.77, and with a mean phonon of 54 meV the length √(ħ/2mω) is 3.3 Å. The polaron is bound by 599 meV, and its mass is 2100. With the band's anisotropy, the coupling is taken to add to the polaron's mass as α = 14.03 would in a round band. By direction and band, the masses run from about 1.4 to 31 or more, so one mass stands for them only roughly. The polaron's binding and mass count as no value, since so strongly coupled a carrier may well trap itself and hop, which a large polaron's model doesn't describe."]}, "run_times": {"this_property": ["r²SCAN DFPT Γ-point phonons, permittivity and Born charges with their ground state (34 atoms, 40 k-points, further k-points of its own for the field's response): 1.8 min on 16 vCPUs (AMD EPYC).", "r²SCAN single point with band energies, 2 runs (34 atoms, 24 k-points, bands at 105 k-points): 26 to 27 s each on 16 vCPUs (AMD EPYC).", "Together these used 42 vCPU-minutes."]}}